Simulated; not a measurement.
{"formula": "MnCoAl2", "space_group": "I4/mmm", "property": "Bader charges", "method": {"name": "r²SCAN, with Bader's analysis of the density", "program": "our DFT code", "known_error": "In our tests on over 100 crystals, our DFT code's and VASP's mean charges of an element differed by 0.01 e in the median, and by about 0.3 e at most, in perchlorates, where our DFT code's match a calculation with all the electrons."}, "notes": ["A Bader charge is not an oxidation state: in a salt it's usually smaller, and in an alloy it also counts how the atoms share the space.", "Our own script averages the atoms' charges, and gives any maximum of the density on a bond between two like atoms of a non-metal or metalloid to those atoms.", "Electrons between the atoms, as in an electride, count as an atom's unless the density has a maximum there.", "The remaining notes are on the crystal's structure and ground state.", "r²SCAN puts the magnetic metals Cr, Fe and Co too low in energy beside many of their compounds, so one that has been made can seem unstable, most of all where that element is among its competing phases.", "r²SCAN can give a metal moments that are too large, or that the real one lacks, and can choose the wrong order."], "caution": "The crystal's structure or ground state is in some doubt; see the notes after the results.", "values": {"mean_charges_e": {"Mn": -0.7, "Co": -2.14, "Al": 1.42}, "mean_basin_volumes_Å3": {"Mn": 15.4, "Co": 19.5, "Al": 7.6}}, "structure": {"cell": {"a": 3.939, "c": 6.465}, "sites": [["Mn", "2a", 0, 0, 0], ["Co", "2b", 0, 0, 0.5], ["Al", "4d", 0, 0.5, 0.25]], "relaxed_in": "r²SCAN", "starting_structure": "a calculated one from the Alexandria database"}, "ground_state": {"method": "r²SCAN", "program": "our DFT code", "energy_above_hull_meV_per_atom": 80, "magnetic_order": "antiferromagnetic", "kind_of_order_is_decided_in_this_method": false}, "notes_on_the_results": {"notes": ["The remaining notes are on the crystal's structure and ground state.", "The crystal's relaxation began in space group Fm-3m with 4 atoms in the primitive cell, and didn't keep that symmetry.", "Another structure of this formula, one from the Materials Project in space group P4/mmm, lies 59 meV per atom below the crystal.", "The magnetic order is undecided, since the lowest states are too close to rank with confidence.", "Against the structure on which the magnetic orders were first compared, the lowest one's relaxation strains the crystal by up to 9.2%."]}, "run_times": {"this_property": ["Our DFT code, r²SCAN single point with Bader charges (8 atoms, 2,048 k-points, spin-polarised): 25 s on 16 vCPUs (AMD EPYC)."]}}